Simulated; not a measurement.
{"formula": "Sr3Ir2Ga2", "space_group": "Pbcm", "property": "plasma frequency and Fermi velocity", "method": {"name": "r²SCAN", "program": "The DFT code and BoltzTraP2 26.3.1", "known_error": "In our tests on 28 metals, its plasma frequencies missed the measured ones by 13% in the median and were mostly too high, most of all in the magnets Fe and FeSn, at 1.7 and 2.6 times the measured."}, "notes": ["BoltzTraP2 interpolated the bands from 980 irreducible k-points. The sums over the Fermi surface are at 300 K, without spin–orbit coupling. The plasma frequency is Drude's, unscreened. All electrons are taken to have one mean free path λ, which isn't calculated. Correlations that make electrons heavier are left out."], "values": {"plasma_frequency_eV": 1.83, "rms_fermi_velocity_1e5_m_per_s": 2.93, "resistivity_times_mean_free_path_1e-16_ohm_m2": 46.2, "lowest_plasma_frequency_eV": 1.61, "highest_plasma_frequency_eV": 2.16, "resistivity_times_mean_free_path_along_best_axis_1e-16_ohm_m2": 34.6, "resistivity_times_mean_free_path_along_worst_axis_1e-16_ohm_m2": 55.6}, "structure": {"cell": {"a": 6.105, "b": 8.105, "c": 14.032}, "sites": [["Sr", "4d", 0.1339, 0.2344, 0.25], ["Sr", "8e", 0.3602, 0.6064, 0.5974], ["Ir", "8e", 0.1366, 0.5236, 0.0915], ["Ga", "4c", 0.0834, 0.25, 0], ["Ga", "4d", 0.3166, 0.5816, 0.25]], "relaxed_in": "r²SCAN", "starting_structure": "a calculated one from the Alexandria database"}, "ground_state": {"method": "r²SCAN", "program": "dft", "energy_above_hull_meV_per_atom": 26, "magnetic_order": "none"}, "notes_on_the_results": {"notes": ["The plasma frequency is 2.16 eV along c, 1.66 along b and 1.61 along a, with a root mean square of 1.83. On their own k-mesh, these sums have 0.37 states per eV and atom at the Fermi level.", "The resistivity times λ is 34.6 × 10⁻¹⁶ Ω m² along c, 55.3 along b and 55.6 along a, with a harmonic mean of 46.2."]}, "run_times": {"this_property": ["r²SCAN single point with band energies, 10 runs (28 atoms, 105 k-points): from 37 s (bands at 30 k-points) to 4.2 min (bands at 320 k-points) on 16 vCPUs, summing to 20 min.", "BoltzTraP2, band interpolation and Boltzmann transport, 5 runs (28 atoms): from 2 s (11 bands, 30 irreducible k-points) to 6 s (12 bands, 980 irreducible k-points) on 4 vCPUs (AMD EPYC), summing to 14 s.", "Together these used 5.4 vCPU-hours."]}}